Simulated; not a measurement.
{"series": "Loss of H from MH3Cl as a radical, in the gas", "what_changes": "the central atom, M", "about": "These values are gathered from the members' own records, and the series may have further members that aren't given here. A pair of members is compared in the methods that have both. The methods disagree on it if two put it in opposite orders, each by more than any stated margin, and it's otherwise too close to tell if one is within that margin. Signs are counted likewise. A percentage is null where the mean size is within the margin. Agreement between methods doesn't show that they're right.", "quantities": [{"quantity": "the reaction's enthalpy at 298 K, in kJ/mol", "methods_and_checks": ["Single points, in Gaussian bases, on PBE0-D3(BJ) structures, with shared vibrational and spin–orbit terms. CCSD(T) is in a triple-zeta basis, with MP2's correction to quadruple zeta. A member may never have been made. The check that follows covers only the members that are marked as within it. On 36 measured main-group bond enthalpies (nearly all to H, halogens or alkyls, and none of them to Ga or In), ωB97M-V is off by a mean of 10 kJ/mol (3.1%), and passes the marks that were set beforehand."], "members": [{"member": "CH3Cl", "note": "It's within the check.", "ωB97M-V": 414.4, "PBE0-D3(BJ)": 399.3, "r²SCAN-D4": 392.8, "ωB97M(2)": 416.4, "CCSD(T)": 414.6}, {"member": "SiH3Cl", "note": "It's within the check.", "ωB97M-V": 386.1, "PBE0-D3(BJ)": 363.7, "r²SCAN-D4": 364.6, "ωB97M(2)": 386.3, "CCSD(T)": 384.9}, {"member": "GeH3Cl", "note": "It's within the check.", "ωB97M-V": 343.5, "PBE0-D3(BJ)": 333.5, "r²SCAN-D4": 334.4, "ωB97M(2)": 350.3, "CCSD(T)": 351.9}, {"member": "SnH3Cl", "note": "It's within the check.", "ωB97M-V": 310.4, "PBE0-D3(BJ)": 298.8, "r²SCAN-D4": 298.3, "ωB97M(2)": 313.9, "CCSD(T)": 314.4}], "agreement": {"margin": 4.0, "all methods": {"on_each_member's_sign": {"agree": 4, "disagree": 0}, "on_each_pair's_order": {"agree": 6, "disagree": 0}}, "PBE0-D3(BJ) against ωB97M-V": {"on_each_member's_sign": {"agree": 4, "disagree": 0}, "on_each_pair's_order": {"agree": 6, "disagree": 0}, "mean_difference": -14.8, "mean_absolute_difference_as_percent_of_the_mean_size": 4.1, "mean_absolute_difference_in_changes_between_members_as_percent_of_their_mean_size": 11.5}, "r²SCAN-D4 against ωB97M-V": {"on_each_member's_sign": {"agree": 4, "disagree": 0}, "on_each_pair's_order": {"agree": 6, "disagree": 0}, "mean_difference": -16.1, "mean_absolute_difference_as_percent_of_the_mean_size": 4.4, "mean_absolute_difference_in_changes_between_members_as_percent_of_their_mean_size": 13.2}, "ωB97M(2) against ωB97M-V": {"on_each_member's_sign": {"agree": 4, "disagree": 0}, "on_each_pair's_order": {"agree": 6, "disagree": 0}, "mean_difference": 3.12, "mean_absolute_difference_as_percent_of_the_mean_size": 0.9, "mean_absolute_difference_in_changes_between_members_as_percent_of_their_mean_size": 6.0}, "CCSD(T) against ωB97M-V": {"on_each_member's_sign": {"agree": 4, "disagree": 0}, "on_each_pair's_order": {"agree": 6, "disagree": 0}, "mean_difference": 2.85, "mean_absolute_difference_as_percent_of_the_mean_size": 0.9, "mean_absolute_difference_in_changes_between_members_as_percent_of_their_mean_size": 9.2}}}, {"quantity": "the length of the bond that breaks, in Å", "methods_and_checks": ["Relaxed in PBE0-D3(BJ), in the DFT code. On 33 measured gas-phase bond lengths, PBE0-D3(BJ) is off by a mean of 0.009 Å (0.5%), and passes the marks that were set beforehand."], "members": [{"member": "CH3Cl", "PBE0-D3(BJ)": 1.086}, {"member": "SiH3Cl", "PBE0-D3(BJ)": 1.48}, {"member": "GeH3Cl", "PBE0-D3(BJ)": 1.523}, {"member": "SnH3Cl", "PBE0-D3(BJ)": 1.702}]}]}